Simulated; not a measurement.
{"formula": "C6H8CdCl2N2", "space_group": "P2_1/m", "property": "lattice thermal conductivity", "of": {"temperature_K": 300}, "method": {"name": "the phonons' Boltzmann equation with three-phonon, four-phonon and isotope scattering, and wave-like tunnelling between branches, on forces from r²SCAN+rVV10", "program": "The DFT code, phono3py 4.13 and FourPhonon 1.3, with our own scripts for the force constants", "known_error": "In our tests near 300 K, some in PBEsol, crystals that were too anharmonic for this method or had imaginary modes came out at 0.3 to 4 times the measured value."}, "notes": ["An element's sites are numbered in the order in which the structure lists them.", "Wavevectors q are in the reciprocal axes of the conventional cell.", "The remaining notes are on the crystal's structure and ground state.", "The gap in r²SCAN+rVV10 is typically 20 to 30% too narrow, by our tests."], "caution": "Some of these results are doubtful; see the notes after them.", "values": {"conductivity_W_per_m_K": null}, "structure": {"cell": {"a": 6.062, "b": 7.517, "c": 9.954, "beta": 107.63}, "sites": [["N", "4f", 0.3421, 0.0587, 0.1892], ["H", "4f", 0.1741, 0.0848, 0.6068], ["H", "4f", 0.2546, 0.5779, 0.4105], ["H", "4f", 0.4015, 0.5655, 0.2211], ["H", "4f", 0.459, 0.1149, 0.1467], ["Cd", "2a", 0, 0, 0], ["C", "4f", 0.2119, 0.1576, 0.5224], ["C", "4f", 0.2573, 0.0663, 0.4125], ["C", "4f", 0.3074, 0.1568, 0.3034], ["Cl", "2e", 0.1135, 0.25, 0.8499], ["Cl", "2e", 0.7607, 0.25, 0.0827]], "relaxed_in": "r²SCAN+rVV10", "starting_structure": "a measured one from the Crystallography Open Database"}, "ground_state": {"method": "r²SCAN+rVV10", "program": "dft", "energy_above_hull_meV_per_atom": 137, "magnetic_order": "none"}, "notes_on_the_results": {"notes": ["The conductivity isn't settled, since the calculation gives its phonons a mean width of 16.5% of their frequencies, counting none as over 100%, which is too wide for the method, whose limit is 8%. That width may be the method's error, since the crystal has stiff bonds, with phonons up to 3520 cm⁻¹, and where such bonds swing, as in a molecular ion, this method can overstate four-phonon scattering. Without four-phonon scattering, whose calculated rates are unsure once they are so high, the mean width would be 3.5%. The fitted force constants give no imaginary phonon.", "Much of the heat would pass by tunnelling between modes, which this method overestimates in a crystal of weakly bound layers, chains or molecules. The solution itself came to 1.59 W/(m K), as a mean over directions. That and the figures below may be far off, and count as no values. In our tests, crystals that were too anharmonic mostly came out at 0.4 to 0.9 times their measured conductivities, but CuI at 4 times. The force constants were fitted to the forces in 70 randomly displaced supercells, with Born charges found by perturbation theory with r²SCAN.", "By direction, the solution came to 1.19 W/(m K) along a, 2.47 along b and 1.45 along c, and its principal values are 0.58, 1.73 and 2.47. The lowest lies 29° from the normal to b and c. The lowest isn't settled, since much of it is tunnelling between modes, which this method overestimates across weakly bound layers or chains. The middle principal value, 1.73, may be too high, since 76% of it is tunnelling between modes, which this method overestimates across weakly bound chains or molecules.", "The heat capacity is 1.57 MJ/(m³ K). In displacements as large as classical thermal motion's, the cubic forces are 13% of the harmonic ones. The strongest bonds set that figure, which says little of a loosely held atom. Over all the modes, most of which carry little heat, the phonons' widths are on average 16.5% of their frequencies, and would be 3.5% without four-phonon scattering. Four-phonon collisions make 27% of the scattering of those that carry the heat.", "Half of the heat is carried by phonons below 34 cm⁻¹, and nine tenths below 126, in a spectrum that reaches 3520 and whose widest gap runs from 1671 to 3161. Half is carried by free paths of over 7.8 nm, in modes that hold 1.0% of the heat capacity. Half is carried by phonons that are faster than 1.7 km/s, and half by those that live longer than 3.8 ps. These medians follow whichever modes still carry the heat, so more scattering can raise them.", "By frequency, in steps of 20 cm⁻¹ from zero, the shares of the heat are 14, 51, 12, 6, 4, 3, 2, 2, 1 and 2%, with 4% above 200. By branch, counted from the lowest at each wavevector, the first 6 carry 12, 33, 28, 2, 4 and 2%, and the other 108 together 20%.", "These are the 8 modes with the largest shares of the heat on this mesh of 105 wavevectors, each with its number of equivalent wavevectors, its frequency, speed and lifetime, and their joint share: branch 3 at q = (0, 1/5, 0), ×2, 34 cm⁻¹, 3.4 km/s, 13 ps, 10.2%; branch 3 at q = (1/7, 0, 0), ×2, 27 cm⁻¹, 3.3 km/s, 8.5 ps, 5.4%; branch 2 at q = (1/7, 1/5, 0), ×4, 24 cm⁻¹, 2.3 km/s, 8.9 ps, 5.3%; branch 2 at q = (0, 1/5, 0), ×2, 14 cm⁻¹, 1.7 km/s, 23 ps, 4.4%; branch 2 at q = (1/7, 1/5, −1/3), ×4, 35 cm⁻¹, 2.8 km/s, 3.7 ps, 3.8%; branch 2 at q = (0, 1/5, 1/3), ×4, 32 cm⁻¹, 2.1 km/s, 5.3 ps, 3.1%; branch 2 at q = (2/7, 1/5, −1/3), ×4, 36 cm⁻¹, 2.7 km/s, 3.5 ps, 2.7%; branch 3 at q = (1/7, 1/5, 1/3), ×4, 41 cm⁻¹, 2.5 km/s, 4.0 ps, 2.5%. The modes nearest Γ also stand for the longer waves that the mesh misses, so their shares, and those of the lowest frequencies, depend on the mesh. The four-phonon rates are sampled at random, so the lifetime and share of a mode that is scattered mostly that way can be far off.", "It would be 17% higher without four-phonon scattering, the same with one isotope of each element, and the same by relaxation times. Tunnelling between modes gives 72% of it, or 1.1 W/(m K), which is left out of the shares of the heat above. Our own correction for the longest sound waves, which phono3py's mesh samples poorly, gives 5% of the conductivity. In grains of 100 nm, whose walls scatter every phonon, it is 1.54 W/(m K), or 97% as much. That includes 1.1 W/(m K) of tunnelling, which was calculated again with the walls' scattering added to the modes' widths. Of the heat in those grains, tunnelling aside, half is carried below 35 cm⁻¹ and nine tenths below 136, and the lowest three branches carry 70%. Tunnelling isn't calculated again for the mean values without four-phonon scattering and with one isotope of each element, but is held at 1.1 W/(m K).", "By the fitted force constants, the lowest optical mode at Γ is 49 cm⁻¹, moving the atoms mostly along a, with 71% of its kinetic energy on Cd and 10% on C; and the lowest mode of the waves that double the cell, at q = (1/2, 0, 0), is 18 cm⁻¹, moving the atoms mostly along b, with 47% of its kinetic energy on Cd, 24% on C (12% on C1) and 23% on Cl (12% on Cl1 and 11% on Cl2). Under 40 cm⁻¹ the fit can be off by tens of cm⁻¹, and can hide a weak instability. A mode can be low because its atoms are heavy, so these shares needn't show which atom is held most loosely.", "At 300 K its phonons are strongly damped. Heat then also shifts their frequencies, which is left out, and can change the value by a third or more. The widths and the four-phonon share may be too high, and the conductivity too low, since the crystal has stiff bonds, with phonons up to 3520 cm⁻¹, and where such bonds swing, as in a molecular ion, this method can overstate four-phonon scattering. Hydrogen's zero-point motion is large, and its effect on the force constants is left out. In our test, r²SCAN gave LiH 1.5 times its measured conductivity, and NaH 3 times a pressed pellet's.", "In its harmonic spectrum, by frozen waves, a mode at Γ or on the zone's boundary is too soft, beside the calculation's noise, to be sure of its frequency or that it's real."]}, "run_times": {"this_property": ["Drawing of randomly displaced supercells: 6 s on 4 vCPUs (AMD EPYC).", "r²SCAN+rVV10 single point, 74 runs: from 7 s (114 atoms, 2 k-points) to 24 s (190 atoms, 6 k-points) on 16 vCPUs (AMD EPYC), summing to 16 min.", "r²SCAN DFPT permittivity and Born charges with their ground state (38 atoms, 24 k-points, further k-points of its own for the field's response): 20 s on 16 vCPUs (AMD EPYC).", "phono3py and FourPhonon, phonon Boltzmann transport with three-phonon scattering and randomly sampled four-phonon processes, after a fit of force constants to given forces (38 atoms, 105 three-phonon q-points): 14 min on 16 vCPUs (AMD EPYC).", "Together these used 8.1 vCPU-hours."]}}